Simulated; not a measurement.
{"material": "amorphous Ta₀.₉Ge₀.₁O₂.₄₅ on Si", "family": "amorphous insulators on silicon, germanium and other cubic channels", "design": {"channel": "Si", "host": "Ta", "guest": "Ge", "share": 0.1, "nitrogen": 0}, "what": "one periodic stack of amorphous Ta₀.₉Ge₀.₁O₂.₄₅ and Si(001), with two interfaces", "formula": "Ta28Ge3O92Si88", "method": "A stack is periodic, with two abrupt interfaces on Si(001), and has no native oxide, interlayer, hydrogen or fixed charge. The insulator has just enough extra anions to take the electrons of the faces' cut bonds. The insulator was melted and quenched between the faces by the learned potential PET-MAD, with every mass set to 25 u, under restraints that keep the channel whole, its back bonds free of anions, the anions apart and the film unpolarised. Then r²SCAN relaxed it for up to about eight steps at one k-point, with the channel's inner planes held, and lined up the two sides by the potentials at their atoms. The insulator's edges are medians over 6 cells of the glass alone, which PET-MAD quenched and r²SCAN relaxed. They are from PBE0 with 1/ε∞ of exact exchange, in one snapshot of PET-MAD's zero-point and 300 K vibrations. The channel's edges are HSE06's at r²SCAN's lattice, with the valence edge raised as spin–orbit coupling raises r²SCAN's. The code is our DFT code, but for the channel's lattice and spin–orbit shift and the glass's ε∞, which are VASP's.", "check_against_measurements": {"summary": "This method failed its check, against internal photoemission from one group on 12 channels and photoemission from seven groups on silicon. Between channels, a change in the insulator's conduction edge over the channel's valence edge was 0.68 eV off (root mean square), where 0.5 was allowed and predicting no change gives 0.70. A change of insulator was 0.69 eV off for electrons, against 0.64, and 0.87 for holes, against 0.92. Without silica, both were about twice as far off as predicting no change. Against internal photoemission, the conduction edges of insulators other than silica lay 0.5 eV too low on silicon, on average, and 0.5 eV too high on germanium. Barriers for holes were 0.7 eV too high on average, and Al₂O₃'s and HfO₂'s on silicon 0.9 to 2.3 eV too high. Nine of the alloy channels weren't compared, SiGe among them. The channel's gap, which the barrier for electrons subtracts, is unchecked, as are the density, the permittivity and the bonds.", "properties": {}}, "caveats": ["The potential feels no long-range field, and it sets where the ions near the interface end up, and so the interface's dipole. Melting eight pairs again in r²SCAN moved their mean barriers by up to 0.7 eV, and the standard errors leave that out.", "A stack has a gap if r²SCAN gives it over 0.3 eV at its one k-point. The others are averaged in, and the mean is unsound if they are the majority.", "By our own rule, a cell is partly crystallised if its cations' strongest Bragg peak is over half a perfect crystal's. Glassy ones have 0.15 to 0.4 of it, and some lie between.", "The hybrid's gaps of these glasses can miss those of real films by about 2 eV either way. Silica's is 9.9 eV against a measured 8.9 (Afanas'ev and Stesmans, 2000)."], "against_photoemission": "This very pair wasn't compared. In the check's Ta₂O₅ on Si, the barrier for holes is 0.53 eV above one group's measured value. This design may miss by another amount.", "this_stack": {"electron_barrier_ev": null, "hole_barrier_ev": null, "r2scan_gap_at_one_k_point_ev": 0.12}, "mean_of_all_stacks": {"electron_barrier_ev": null, "hole_barrier_ev": null, "percent_with_a_gap": 10.0}, "partly_crystallised": false, "strongest_bragg_peak_of_the_cations": 0.242, "mean_atom_of_the_channel_faces": {"bonds_to_insulator_anions": 2.188, "bonds_to_insulator_cations": 0.0, "bonds_along_the_face": 0.0, "share_with_under_four_bonds": 0.0}, "largest_force_left_ev_angstrom": 0.093, "quench_ps": 14.4, "structure_from_learned_potential": {"lattice_angstrom": [[10.88, 0.0, 0.0], [0.0, 10.88, 0.0], [0.0, 0.0, 31.33]], "sites_fractional": [["Si", 0.9217, 0.0016, 0.4553], ["Si", 0.3267, 0.2348, 0.4578], ["Si", 0.9829, 0.4815, 0.4345], ["Si", 0.2653, 0.7772, 0.4364], ["Si", 0.4848, 0.9674, 0.4316], ["Si", 0.7641, 0.2881, 0.4334], ["Si", 0.4466, 0.4665, 0.4293], ["Si", 0.7705, 0.7806, 0.4352], ["Si", 0.1148, 0.3832, 0.3872], ["Si", 0.3763, 0.1215, 0.3948], ["Si", 0.1318, 0.868, 0.388], ["Si", 0.3648, 0.6314, 0.3918], ["Si", 0.6127, 0.3782, 0.3891], ["Si", 0.8697, 0.1276, 0.3959], ["Si", 0.6261, 0.8684, 0.3881], ["Si", 0.8692, 0.6228, 0.3939], ["Si", 0.9982, 0.2442, 0.3489], ["Si", 0.249, 0.0032, 0.3486], ["Si", 0.9972, 0.7462, 0.3486], ["Si", 0.2477, 0.5022, 0.3469], ["Si", 0.497, 0.2439, 0.3476], ["Si", 0.7499, 0.003, 0.3483], ["Si", 0.4983, 0.7446, 0.3469], ["Si", 0.7459, 0.5019, 0.3478], ["Si", 0.125, 0.125, 0.3038], ["Si", 0.375, 0.375, 0.3038], ["Si", 0.125, 0.625, 0.3038], ["Si", 0.375, 0.875, 0.3038], ["Si", 0.625, 0.125, 0.3038], ["Si", 0.875, 0.375, 0.3038], ["Si", 0.625, 0.625, 0.3038], ["Si", 0.875, 0.875, 0.3038], ["Si", 0.0, 0.0, 0.2604], ["Si", 0.25, 0.25, 0.2604], ["Si", 0.0, 0.5, 0.2604], ["Si", 0.25, 0.75, 0.2604], ["Si", 0.5, 0.0, 0.2604], ["Si", 0.75, 0.25, 0.2604], ["Si", 0.5, 0.5, 0.2604], ["Si", 0.75, 0.75, 0.2604], ["Si", 0.125, 0.375, 0.217], ["Si", 0.375, 0.125, 0.217], ["Si", 0.125, 0.875, 0.217], ["Si", 0.375, 0.625, 0.217], ["Si", 0.625, 0.375, 0.217], ["Si", 0.875, 0.125, 0.217], ["Si", 0.625, 0.875, 0.217], ["Si", 0.875, 0.625, 0.217], ["Si", 0.0, 0.25, 0.1736], ["Si", 0.25, 0.0, 0.1736], ["Si", 0.0, 0.75, 0.1736], ["Si", 0.25, 0.5, 0.1736], ["Si", 0.5, 0.25, 0.1736], ["Si", 0.75, 0.0, 0.1736], ["Si", 0.5, 0.75, 0.1736], ["Si", 0.75, 0.5, 0.1736], ["Si", 0.125, 0.125, 0.1302], ["Si", 0.375, 0.375, 0.1302], ["Si", 0.125, 0.625, 0.1302], ["Si", 0.375, 0.875, 0.1302], ["Si", 0.625, 0.125, 0.1302], ["Si", 0.875, 0.375, 0.1302], ["Si", 0.625, 0.625, 0.1302], ["Si", 0.875, 0.875, 0.1302], ["Si", 0.0002, 0.0005, 0.0859], ["Si", 0.2467, 0.2524, 0.086], ["Si", 0.992, 0.5095, 0.0877], ["Si", 0.2537, 0.7454, 0.085], ["Si", 0.4949, 0.0056, 0.0862], ["Si", 0.7473, 0.2527, 0.0883], ["Si", 0.4974, 0.5004, 0.0842], ["Si", 0.7465, 0.7539, 0.0858], ["Si", 0.116, 0.3821, 0.047], ["Si", 0.371, 0.1331, 0.0405], ["Si", 0.1311, 0.8782, 0.043], ["Si", 0.3702, 0.6153, 0.0365], ["Si", 0.6286, 0.3757, 0.0426], ["Si", 0.8672, 0.1258, 0.0454], ["Si", 0.6221, 0.8815, 0.0445], ["Si", 0.8712, 0.6331, 0.0408], ["Si", 0.9724, 0.2767, 0.0061], ["Si", 0.2789, 0.9762, 0.9984], ["Si", 0.0223, 0.7409, 0.0001], ["Si", 0.2029, 0.5099, 0.994], ["Si", 0.5193, 0.2382, 0.9984], ["Si", 0.7335, 0.0477, 0.9922], ["Si", 0.4866, 0.7685, 0.9997], ["Si", 0.7686, 0.4835, 0.9979], ["Ta", 0.6753, 0.952, 0.5151], ["O", 0.8148, 0.7395, 0.6439], ["O", 0.5163, 0.4989, 0.8961], ["O", 0.5663, 0.7423, 0.7045], ["O", 0.0939, 0.9136, 0.5638], ["O", 0.6815, 0.0603, 0.6413], ["O", 0.4023, 0.6773, 0.7671], ["O", 0.2399, 0.0189, 0.949], ["O", 0.0662, 0.4491, 0.8666], ["O", 0.4934, 0.3129, 0.9541], ["O", 0.712, 0.5326, 0.9534], ["Ta", 0.4223, 0.9116, 0.5809], ["O", 0.7965, 0.1342, 0.9535], ["O", 0.1907, 0.2239, 0.8882], ["Ta", 0.9798, 0.001, 0.8347], ["O", 0.9288, 0.2538, 0.8924], ["Ta", 0.5471, 0.3714, 0.7016], ["O", 0.2184, 0.1838, 0.4887], ["Ta", 0.4746, 0.6911, 0.649], ["O", 0.6348, 0.1022, 0.557], ["O", 0.2114, 0.7234, 0.4806], ["O", 0.1138, 0.0028, 0.7132], ["O", 0.1889, 0.2628, 0.6946], ["Ge", 0.3468, 0.2908, 0.788], ["O", 0.9121, 0.9863, 0.6385], ["Ta", 0.5718, 0.3478, 0.5104], ["O", 0.6996, 0.2704, 0.4811], ["O", 0.5292, 0.316, 0.5706], ["O", 0.5931, 0.2713, 0.7478], ["O", 0.8268, 0.1093, 0.8324], ["Ta", 0.6343, 0.6374, 0.9099], ["O", 0.7852, 0.4809, 0.6095], ["Ta", 0.8047, 0.5629, 0.6643], ["O", 0.4421, 0.0618, 0.6125], ["O", 0.4405, 0.3189, 0.833], ["Ta", 0.1999, 0.8463, 0.698], ["O", 0.3744, 0.8755, 0.4486], ["O", 0.4414, 0.2221, 0.6796], ["O", 0.3095, 0.9866, 0.5423], ["Ta", 0.5708, 0.7173, 0.7624], ["O", 0.8171, 0.0311, 0.4913], ["O", 0.3532, 0.7846, 0.6115], ["O", 0.7013, 0.4597, 0.7022], ["Ta", 0.6116, 0.473, 0.5976], ["O", 0.895, 0.6335, 0.713], ["O", 0.7818, 0.1018, 0.7474], ["Ta", 0.0738, 0.9963, 0.6155], ["O", 0.7586, 0.7088, 0.7784], ["O", 0.4111, 0.1697, 0.8984], ["O", 0.1881, 0.4359, 0.9482], ["Ta", 0.0833, 0.328, 0.9128], ["O", 0.2077, 0.5582, 0.7863], ["Ge", 0.8562, 0.8599, 0.9302], ["O", 0.6621, 0.0094, 0.8886], ["O", 0.081, 0.1396, 0.5704], ["Ta", 0.7887, 0.148, 0.8945], ["O", 0.7676, 0.8939, 0.5687], ["O", 0.8911, 0.889, 0.7272], ["O", 0.9468, 0.4499, 0.6643], ["Ta", 0.7546, 0.8922, 0.6261], ["O", 0.167, 0.4988, 0.7059], ["O", 0.5083, 0.4794, 0.4771], ["O", 0.3864, 0.9522, 0.8652], ["O", 0.7856, 0.7347, 0.9088], ["O", 0.6643, 0.2709, 0.8843], ["O", 0.8984, 0.8629, 0.4375], ["Ta", 0.6999, 0.1899, 0.7884], ["O", 0.9424, 0.5787, 0.7985], ["O", 0.4491, 0.5214, 0.6892], ["O", 0.5839, 0.094, 0.8155], ["O", 0.7616, 0.9113, 0.9719], ["Ta", 0.2773, 0.0647, 0.8934], ["O", 0.1972, 0.3199, 0.8053], ["Ta", 0.302, 0.1308, 0.6957], ["O", 0.5742, 0.836, 0.6266], ["O", 0.5711, 0.7695, 0.8715], ["O", 0.4455, 0.2419, 0.49], ["O", 0.5672, 0.8664, 0.7929], ["O", 0.7683, 0.3538, 0.8021], ["O", 0.6332, 0.6017, 0.6439], ["O", 0.9584, 0.8498, 0.8121], ["Ta", 0.9508, 0.0595, 0.7276], ["O", 0.6036, 0.5465, 0.7797], ["Ge", 0.1204, 0.6306, 0.5167], ["O", 0.3805, 0.8703, 0.9874], ["O", 0.3394, 0.9538, 0.701], ["Ta", 0.3094, 0.5619, 0.732], ["O", 0.564, 0.0136, 0.4731], ["O", 0.1387, 0.0084, 0.8582], ["O", 0.534, 0.8614, 0.5413], ["Ta", 0.93, 0.7423, 0.7566], ["O", 0.0406, 0.5391, 0.4774], ["O", 0.0506, 0.2343, 0.9644], ["O", 0.5443, 0.7136, 0.9556], ["O", 0.1188, 0.8429, 0.6467], ["Ta", 0.0864, 0.4571, 0.8063], ["Ta", 0.1531, 0.0549, 0.5262], ["O", 0.39, 0.4027, 0.7484], ["O", 0.1182, 0.632, 0.987], ["Ta", 0.5796, 0.162, 0.6094], ["Ta", 0.5537, 0.9318, 0.8501], ["O", 0.0007, 0.3779, 0.7588], ["O", 0.3165, 0.703, 0.6885], ["O", 0.0112, 0.089, 0.7827], ["O", 0.3347, 0.1567, 0.757], ["O", 0.4607, 0.5697, 0.6027], ["O", 0.8774, 0.3799, 0.4461], ["O", 0.3233, 0.3774, 0.4391], ["O", 0.1081, 0.7614, 0.7406], ["O", 0.0519, 0.0015, 0.4805], ["O", 0.8779, 0.3827, 0.9868], ["O", 0.7119, 0.8038, 0.4832], ["Ta", 0.7619, 0.5287, 0.805], ["Ta", 0.5037, 0.3261, 0.8918], ["O", 0.6522, 0.4862, 0.5397], ["O", 0.6055, 0.3292, 0.642], ["O", 0.7284, 0.5537, 0.8601], ["O", 0.9906, 0.812, 0.9555], ["O", 0.5961, 0.1101, 0.9894], ["Ta", 0.0462, 0.3625, 0.7018], ["O", 0.9036, 0.9796, 0.8942], ["O", 0.2077, 0.0759, 0.6416], ["O", 0.957, 0.2042, 0.6952]]}, "structure_after_r2scan": {"lattice_angstrom": [[10.88, 0.0, 0.0], [0.0, 10.88, 0.0], [0.0, 0.0, 31.33]], "sites_fractional": [["Si", 0.9253, 0.9986, 0.4576], ["Si", 0.341, 0.2353, 0.4579], ["Si", 0.994, 0.4802, 0.4316], ["Si", 0.2632, 0.7804, 0.4333], ["Si", 0.4907, 0.9623, 0.4311], ["Si", 0.7725, 0.2906, 0.4323], ["Si", 0.4558, 0.4703, 0.4296], ["Si", 0.7806, 0.7738, 0.4324], ["Si", 0.1285, 0.3678, 0.3896], ["Si", 0.3842, 0.1212, 0.3949], ["Si", 0.1224, 0.8855, 0.3904], ["Si", 0.3651, 0.63, 0.3911], ["Si", 0.6178, 0.379, 0.3889], ["Si", 0.8744, 0.1252, 0.3973], ["Si", 0.6323, 0.8653, 0.3873], ["Si", 0.8803, 0.6222, 0.3907], ["Si", 0.9997, 0.2453, 0.3492], ["Si", 0.2514, 0.0035, 0.3489], ["Si", 0.0041, 0.7531, 0.3479], ["Si", 0.2462, 0.4984, 0.3473], ["Si", 0.5, 0.2459, 0.3476], ["Si", 0.7525, 0.004, 0.3485], ["Si", 0.4985, 0.7448, 0.3468], ["Si", 0.7495, 0.5029, 0.3473], ["Si", 0.125, 0.125, 0.3038], ["Si", 0.375, 0.375, 0.3038], ["Si", 0.125, 0.625, 0.3038], ["Si", 0.375, 0.875, 0.3038], ["Si", 0.625, 0.125, 0.3038], ["Si", 0.875, 0.375, 0.3038], ["Si", 0.625, 0.625, 0.3038], ["Si", 0.875, 0.875, 0.3038], ["Si", 0.0, 0.0, 0.2604], ["Si", 0.25, 0.25, 0.2604], ["Si", 0.0, 0.5, 0.2604], ["Si", 0.25, 0.75, 0.2604], ["Si", 0.5, 0.0, 0.2604], ["Si", 0.75, 0.25, 0.2604], ["Si", 0.5, 0.5, 0.2604], ["Si", 0.75, 0.75, 0.2604], ["Si", 0.125, 0.375, 0.217], ["Si", 0.375, 0.125, 0.217], ["Si", 0.125, 0.875, 0.217], ["Si", 0.375, 0.625, 0.217], ["Si", 0.625, 0.375, 0.217], ["Si", 0.875, 0.125, 0.217], ["Si", 0.625, 0.875, 0.217], ["Si", 0.875, 0.625, 0.217], ["Si", 0.0, 0.25, 0.1736], ["Si", 0.25, 0.0, 0.1736], ["Si", 0.0, 0.75, 0.1736], ["Si", 0.25, 0.5, 0.1736], ["Si", 0.5, 0.25, 0.1736], ["Si", 0.75, 0.0, 0.1736], ["Si", 0.5, 0.75, 0.1736], ["Si", 0.75, 0.5, 0.1736], ["Si", 0.125, 0.125, 0.1302], ["Si", 0.375, 0.375, 0.1302], ["Si", 0.125, 0.625, 0.1302], ["Si", 0.375, 0.875, 0.1302], ["Si", 0.625, 0.125, 0.1302], ["Si", 0.875, 0.375, 0.1302], ["Si", 0.625, 0.625, 0.1302], ["Si", 0.875, 0.875, 0.1302], ["Si", 0.0018, 0.9993, 0.0863], ["Si", 0.248, 0.2511, 0.0867], ["Si", 0.9933, 0.5088, 0.088], ["Si", 0.2551, 0.7434, 0.0852], ["Si", 0.4952, 0.0037, 0.087], ["Si", 0.7506, 0.2499, 0.0884], ["Si", 0.4993, 0.499, 0.0845], ["Si", 0.7463, 0.7541, 0.0861], ["Si", 0.1188, 0.3807, 0.0481], ["Si", 0.3722, 0.1318, 0.0411], ["Si", 0.1323, 0.8763, 0.0434], ["Si", 0.373, 0.6135, 0.0367], ["Si", 0.632, 0.3742, 0.0433], ["Si", 0.8702, 0.1227, 0.0452], ["Si", 0.6241, 0.8843, 0.0444], ["Si", 0.8729, 0.6335, 0.0412], ["Si", 0.9761, 0.2744, 0.0081], ["Si", 0.2827, 0.9724, 0.0001], ["Si", 0.0272, 0.7365, 0.0008], ["Si", 0.2071, 0.5074, 0.9964], ["Si", 0.5236, 0.2343, 0.0004], ["Si", 0.7292, 0.0311, 0.9976], ["Si", 0.4891, 0.7679, 0.0015], ["Si", 0.7751, 0.4803, 0.9996], ["Ta", 0.6776, 0.9213, 0.5143], ["O", 0.8399, 0.7269, 0.642], ["O", 0.5238, 0.4982, 0.8976], ["O", 0.5787, 0.741, 0.7067], ["O", 0.1222, 0.9053, 0.5646], ["O", 0.7128, 0.0583, 0.6382], ["O", 0.4153, 0.6743, 0.7696], ["O", 0.2397, 0.0161, 0.9509], ["O", 0.0721, 0.4439, 0.8679], ["O", 0.4962, 0.3146, 0.9567], ["O", 0.719, 0.5301, 0.9546], ["Ta", 0.4565, 0.9172, 0.5816], ["O", 0.7986, 0.1209, 0.9558], ["O", 0.1925, 0.2204, 0.8906], ["Ta", 0.9874, 0.9956, 0.8372], ["O", 0.9321, 0.251, 0.8952], ["Ta", 0.5563, 0.3659, 0.7058], ["O", 0.2381, 0.1769, 0.4899], ["Ta", 0.4901, 0.6885, 0.6515], ["O", 0.6029, 0.0471, 0.5619], ["O", 0.2101, 0.731, 0.4787], ["O", 0.1255, 0.9939, 0.7171], ["O", 0.2009, 0.2549, 0.7007], ["Ge", 0.3555, 0.2834, 0.7917], ["O", 0.9353, 0.9757, 0.6364], ["Ta", 0.5869, 0.3518, 0.5093], ["O", 0.7154, 0.274, 0.4818], ["O", 0.5754, 0.2938, 0.5693], ["O", 0.6086, 0.2709, 0.7518], ["O", 0.8368, 0.107, 0.8345], ["Ta", 0.6401, 0.635, 0.9126], ["O", 0.7911, 0.4612, 0.6119], ["Ta", 0.8199, 0.5529, 0.6651], ["O", 0.4562, 0.0576, 0.6247], ["O", 0.4476, 0.3149, 0.836], ["Ta", 0.213, 0.8395, 0.7014], ["O", 0.3759, 0.8748, 0.4462], ["O", 0.4493, 0.2199, 0.6888], ["O", 0.3359, 0.9889, 0.5464], ["Ta", 0.5833, 0.7153, 0.7646], ["O", 0.8143, 0.0158, 0.493], ["O", 0.3834, 0.795, 0.6158], ["O", 0.7154, 0.4493, 0.7012], ["Ta", 0.6198, 0.464, 0.6009], ["O", 0.8998, 0.6261, 0.7154], ["O", 0.7921, 0.094, 0.7496], ["Ta", 0.0978, 0.9878, 0.6164], ["O", 0.7701, 0.7085, 0.7809], ["O", 0.4139, 0.1689, 0.9015], ["O", 0.1953, 0.4319, 0.9502], ["Ta", 0.0875, 0.3247, 0.9162], ["O", 0.2208, 0.5532, 0.7899], ["Ge", 0.8626, 0.8544, 0.9317], ["O", 0.6691, 0.0027, 0.8889], ["O", 0.106, 0.132, 0.5719], ["Ta", 0.7949, 0.1434, 0.8987], ["O", 0.785, 0.8766, 0.5669], ["O", 0.9035, 0.882, 0.7276], ["O", 0.9646, 0.445, 0.6648], ["Ta", 0.7779, 0.8795, 0.6244], ["O", 0.1818, 0.4918, 0.7083], ["O", 0.5226, 0.4845, 0.4765], ["O", 0.3924, 0.9508, 0.8675], ["O", 0.7901, 0.7328, 0.9079], ["O", 0.6676, 0.2644, 0.8882], ["O", 0.9045, 0.8584, 0.4401], ["Ta", 0.7136, 0.1831, 0.7919], ["O", 0.9539, 0.5765, 0.8002], ["O", 0.4659, 0.5189, 0.6944], ["O", 0.5926, 0.0913, 0.8169], ["O", 0.7664, 0.9021, 0.9722], ["Ta", 0.2823, 0.0625, 0.896], ["O", 0.2039, 0.3137, 0.8068], ["Ta", 0.3139, 0.1216, 0.7014], ["O", 0.6033, 0.8327, 0.6284], ["O", 0.5732, 0.7639, 0.8719], ["O", 0.4619, 0.2452, 0.49], ["O", 0.5771, 0.865, 0.7941], ["O", 0.7799, 0.3494, 0.8057], ["O", 0.6501, 0.6005, 0.6442], ["O", 0.969, 0.845, 0.8132], ["Ta", 0.9613, 0.0542, 0.7305], ["O", 0.6195, 0.5421, 0.7789], ["Ge", 0.1233, 0.6344, 0.5142], ["O", 0.3848, 0.8695, 0.9866], ["O", 0.3522, 0.9458, 0.7068], ["Ta", 0.3222, 0.5565, 0.7354], ["O", 0.5675, 0.9965, 0.4747], ["O", 0.1461, 0.0057, 0.8589], ["O", 0.5431, 0.8258, 0.5416], ["Ta", 0.9393, 0.7369, 0.7587], ["O", 0.0499, 0.5398, 0.4747], ["O", 0.0555, 0.229, 0.9665], ["O", 0.5504, 0.7136, 0.957], ["O", 0.1411, 0.836, 0.6486], ["Ta", 0.0971, 0.4527, 0.8088], ["Ta", 0.1728, 0.0478, 0.5271], ["O", 0.3995, 0.397, 0.7522], ["O", 0.121, 0.627, 0.987], ["Ta", 0.5922, 0.1495, 0.6127], ["Ta", 0.5584, 0.9262, 0.8521], ["O", 0.0093, 0.3761, 0.7603], ["O", 0.3301, 0.6958, 0.6908], ["O", 0.0198, 0.0867, 0.7849], ["O", 0.3439, 0.1458, 0.7629], ["O", 0.4661, 0.5591, 0.6098], ["O", 0.8817, 0.3868, 0.4442], ["O", 0.336, 0.3798, 0.4413], ["O", 0.1181, 0.7499, 0.7422], ["O", 0.0524, 0.0073, 0.4852], ["O", 0.8833, 0.3799, 0.9867], ["O", 0.7153, 0.781, 0.4804], ["Ta", 0.7741, 0.5237, 0.807], ["Ta", 0.509, 0.3249, 0.8955], ["O", 0.6445, 0.4948, 0.5434], ["O", 0.5996, 0.3202, 0.6447], ["O", 0.734, 0.5521, 0.861], ["O", 0.9982, 0.8045, 0.9551], ["O", 0.5994, 0.1094, 0.9883], ["Ta", 0.0594, 0.3564, 0.7043], ["O", 0.91, 0.975, 0.8954], ["O", 0.2214, 0.0731, 0.6462], ["O", 0.9696, 0.198, 0.6976]]}, "definitions": "The barrier for holes is the channel's valence edge less the insulator's, and that for electrons is the insulator's conduction edge less the channel's. By our own rule, the glass's valence edge passes over one filled level for every 20 anions, which in oxides usually puts it 0.2 to 0.7 eV under the highest, and with nitrogen can put it further. Its conduction edge passes over up to as many empty levels that are spread over fewer than ten atoms.", "notes_on_the_results": {"why_null": "Most of this design's stacks have no gap, so charge can cross their interfaces and pin the line-up. The mean barriers are left null, as are those of each stack with no gap."}, "run_times": ["r²SCAN and HSE06 on the channel's crystal in our DFT code (8 atoms): 26 s on 16 vCPUs (Intel Xeon).", "melt, quench and vibrations of the glass with PET-MAD, 6 runs (100 atoms): 2,168 to 2,248 s each on 4 vCPUs (AMD EPYC).", "r²SCAN relaxation of the glass in our DFT code, 6 runs (100 atoms): 132 to 803 s each on 16 vCPUs (AMD EPYC, Intel Xeon).", "levels of the glass in our DFT code, once with HSE06 and twice with dielectric-dependent PBE0, 6 runs (100 atoms): 270 to 568 s each on 16 vCPUs (AMD EPYC, Intel Xeon).", "melt and quench of the insulator on the channel with PET-MAD, 10 runs (211 atoms): 641 to 1,062 s each on 16 vCPUs (AMD EPYC, Intel Xeon).", "r²SCAN relaxation of the stack in our DFT code, 10 runs (211 atoms): 128 to 222 s each on 16 vCPUs (AMD EPYC, Intel Xeon)."]}